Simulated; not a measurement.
{"formula": "BP", "space_group": "P6_3mc", "property": "point defect", "of": {"defect": "P vacancy"}, "method": {"name": "HSE06 supercell at one k-point, with the atoms held where r²SCAN left them after a search in PBEsol, and corrected for its size", "program": "VASP 6.6.1, with our DFT code for the band gap and the permittivities, and pydefect 0.10.1 for the correction", "known_error": "Seven anion vacancies' levels were 0.5 eV from measured ones on average."}, "notes": ["Charges from +3 to −3 were calculated, in a supercell of 72 atoms whose images lie 9.6 Å apart. There, at one mean-value k-point, away from Γ, VASP relaxed 21 defect structures with PBEsol, and then, with r²SCAN, the best at each charge that the defect held. A relaxation stops, often at its first step in the second functional, once it is predicted to gain under 4 meV more in the first or 8 meV in the second, and that gain is counted. One that runs out of steps may have up to 50 meV left. The size correction (after Kumagai and Oba) uses a static permittivity of 8.6 to 9.1 by axis.", "The remaining notes are on the crystal's structure and ground state.", "A real form can lie above another if it is made at high pressure or temperature. DFT can also misrank two forms, as r²SCAN puts rutile above anatase, and hcp Co above bcc.", "The gap in r²SCAN is typically 20 to 30% too narrow, by our tests."], "caution": "Some of these results are doubtful; see the notes after them.", "structure": {"cell": {"a": 3.191, "c": 5.295}, "sites": [["B", "2b", "1/3", "2/3", 0], ["P", "2b", "1/3", "2/3", 0.3742]], "relaxed_in": "r²SCAN", "starting_structure": "a calculated one from the Materials Project"}, "values": {"host_band_gap_eV": 1.71}, "ground_state": {"method": "r²SCAN", "program": "our DFT code", "energy_above_hull_meV_per_atom": 14, "magnetic_order": "none"}, "notes_on_the_results": {"notes": ["VASP then ran HSE06 on five of the defect's structures and on the perfect cell, with the atoms held. Those are the states that were stable in r²SCAN or might become so, and the hybrid hasn't tested any other charge. The valence-band top is the perfect cell's highest level, moved by r²SCAN's step from its k-point to the true top, and the gap of 1.7 eV is HSE06's by our DFT code.", "As the Fermi level rises through the gap, the defect's charge goes from +1 to −1, then −2. (+1/−1) lies 0.52 eV above the valence-band top and 1.19 eV below the conduction-band bottom. It takes more than one electron at once (negative U), and there the charge 0 lies 0.19 eV higher. (−1/−2) lies 1.02 eV above the valence-band top and 0.69 eV below the conduction-band bottom.", "Counting from the valence-band top, the study from r²SCAN's energies, in the same gap, has (+1/−1) at 0.47 eV; (−1/−2) at 1.11 eV.", "At a charge of +1, its 4 nearest B (at first 1.96 Å away) move about 0.15 Å outwards. At a charge of −1, one B atom nearby moves 2.3 Å, into the empty site, and then has 3 B at 1.75 Å. At a charge of −2, with one unpaired electron and 55% of the atoms' spin on two P, one B atom nearby moves 2.3 Å, into the empty site, and then has 3 B at 1.75 Å.", "At a charge of −1 and −2 it has in effect become B on P's site beside a vacancy of B. No barrier to that change was calculated, so a plain vacancy may persist, with other levels. Only the nearest neighbours are listed, so longer bonds may be left out.", "The remaining notes are on the crystal's structure and ground state.", "The crystal lies 14 meV per atom above another structure of this formula, a measured one (COD 9008835) in space group F-43m."]}, "run_times": {"this_property": ["Our DFT code, r²SCAN single point (4 atoms, 245 k-points): 3 s on 4 vCPUs (Intel Xeon 6975P-C).", "Our DFT code, HSE06 single point with band energies (4 atoms, 405 k-points, bands at 1 k-point): 20 s on 16 vCPUs (Intel Xeon).", "Our DFT code, r²SCAN single point with band energies (4 atoms, 486 k-points, bands at 4 k-points): 3 s on 4 vCPUs (Intel Xeon 6975P-C).", "Our DFT code, r²SCAN DFPT Γ-point phonons, permittivity and Born charges with their ground state (4 atoms, 405 k-points, further k-points of its own for the field's response): 23 s on 4 vCPUs (Intel Xeon).", "pydefect, finite-size charge corrections, 26 runs: 2 to 4 s each on 4 vCPUs, summing to 60 s.", "Its runs, timed or not, include those on the perfect crystal, and the semilocal search for the defect's structures."]}}